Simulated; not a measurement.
{"formula": "Sr2La2CuTi3O12", "space_group": "P4/mmm", "property": "electric field gradients and quadrupole couplings", "method": {"name": "r²SCAN+U (U = 3 eV on Cu and 1.4 eV on Ti)", "program": "dft", "known_error": "In our tests on 74 crystals, none a known magnet or with a U, 83 quadrupole couplings lay typically 10% from the measured ones, but small ones can be far off, and in four salts with nearly degenerate d orbitals Fe's Mössbauer splittings were mostly 1.6 to 3 times too large."}, "notes": ["The gradients are for atoms at rest. Vzz is the tensor's principal value of largest size. A coupling is the size of eQVzz/h, for the isotope's tabulated quadrupole moment Q (Stone, IAEA, INDC(NDS)-0833, 2021). A site's number counts its element's sites in the structure's order.", "The gradients are those of the magnetic state, whose order, uneven filling of the orbitals or slight distortion can give a site a gradient or an asymmetry that the structure's symmetry forbids. Where it makes a site's atoms differ, the largest is given. An NQR line leaves out the hyperfine field of that order, which would split it.", "The remaining notes are on the crystal's structure and ground state.", "In our tests on ten oxides and oxychlorides of divalent Cu, the gap in r²SCAN with a U missed measured ones by 0.4 eV on average, and was from 1.0 too narrow to 0.4 too wide.", "r²SCAN+U can choose the wrong magnetic order, or give one to a crystal that really has none."], "caution": "The crystal's structure or ground state is in some doubt; see the notes after the results.", "values": {"sites": {"Sr": {"Vzz_1e21_V_per_m2": 2.1, "asymmetry": 0.0, "isotope": "87Sr", "quadrupole_coupling_size_MHz": 15.5, "highest_NQR_line_MHz": 2.58}, "La": {"Vzz_1e21_V_per_m2": 1.95, "asymmetry": 0.0, "isotope": "139La", "quadrupole_coupling_size_MHz": 9.69, "highest_NQR_line_MHz": 2.08}, "Cu": {"Vzz_1e21_V_per_m2": -8.44, "asymmetry": 0.0, "Vzz_axis": "along c", "isotope": "63Cu", "quadrupole_coupling_size_MHz": 44.9, "highest_NQR_line_MHz": 22.4}, "Ti1": {"Vzz_1e21_V_per_m2": -1.65, "asymmetry": 0.0, "isotope": "49Ti", "quadrupole_coupling_size_MHz": 9.85, "highest_NQR_line_MHz": 2.11}, "Ti2": {"Vzz_1e21_V_per_m2": -1.32, "asymmetry": 0.0, "isotope": "49Ti", "quadrupole_coupling_size_MHz": 7.91, "highest_NQR_line_MHz": 1.7}, "O1": {"Vzz_1e21_V_per_m2": 0.37, "asymmetry": 0.0, "isotope": "17O", "quadrupole_coupling_size_MHz": 0.23, "highest_NQR_line_MHz": 0.069}, "O2": {"Vzz_1e21_V_per_m2": 9.33, "asymmetry": 0.39, "isotope": "17O", "quadrupole_coupling_size_MHz": 5.77, "highest_NQR_line_MHz": 1.68}, "O3": {"Vzz_1e21_V_per_m2": -1.54, "asymmetry": 0.0, "isotope": "17O", "quadrupole_coupling_size_MHz": 0.955, "highest_NQR_line_MHz": 0.287}, "O4": {"Vzz_1e21_V_per_m2": -0.37, "asymmetry": 0.0, "isotope": "17O", "quadrupole_coupling_size_MHz": 0.227, "highest_NQR_line_MHz": 0.068}, "O5": {"Vzz_1e21_V_per_m2": 2.02, "asymmetry": 0.4, "isotope": "17O", "quadrupole_coupling_size_MHz": 1.25, "highest_NQR_line_MHz": 0.364}}}, "structure": {"cell": {"a": 3.858, "c": 17.041}, "sites": [["Sr", "2g", 0, 0, 0.099], ["La", "2g", 0, 0, 0.3737], ["Cu", "1c", 0.5, 0.5, 0], ["Ti", "1d", 0.5, 0.5, 0.5], ["Ti", "2h", 0.5, 0.5, 0.2528], ["O", "2e", 0, 0.5, 0.5], ["O", "2f", 0, 0.5, 0], ["O", "2h", 0.5, 0.5, 0.15], ["O", "2h", 0.5, 0.5, 0.3869], ["O", "4i", 0, 0.5, 0.2766]], "relaxed_in": "r²SCAN+U (U = 3 eV on Cu and 1.4 eV on Ti)", "starting_structure": "a calculated one from the Open Quantum Materials Database"}, "ground_state": {"method": "r²SCAN+U", "program": "dft", "energy_above_hull_meV_per_atom": 36, "magnetic_order": "antiferromagnetic"}, "notes_on_the_results": {"notes": ["By Löwdin's projections, Cu's d orbitals hold 9.33 electrons, and dxy + dx²−y² − (dxz + dyz)/2 − dz² is −0.56, with z along the axis of Vzz. These counts move charge from anions to cations, so they compare only between sites with like neighbours, and to about 0.03 electron. A positive imbalance makes Vzz more positive, but uneven p orbitals, which aren't counted, often outweigh it.", "The remaining notes are on the crystal's structure and ground state.", "The electrons with a U may settle in several states, and this is the lowest that a search found in this cell."]}, "run_times": {"this_property": ["r²SCAN+U single point with electric field gradients (40 atoms, 100 k-points, spin-polarised): 35 s on 16 vCPUs (AMD EPYC).", "r²SCAN+U single point (40 atoms, 100 k-points, spin-polarised): 49 s on 16 vCPUs (AMD EPYC).", "Together these used 22 vCPU-minutes."]}}